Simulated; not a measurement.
{"formula": "GdRh3B2", "space_group": "P6/mmm", "property": "surface energy and work function", "of": {"face": "(0 0 0 1)", "terminations": ["half a plane of Rh, with GdB2 at 1.53 Å beneath it as cut", "half a plane of Rh, with GdB2 at 1.53 Å beneath it as cut"]}, "method": {"name": "r²SCAN on a slab", "program": "dft", "known_error": "In our r²SCAN tests on four faces of Fe and Ni, work functions were 0.25 to 1.0 eV too low, and Fe's mean surface energy matched measurement; other magnets' are untested."}, "notes": ["The slab was started in the crystal's magnetic order, and no other was tried at the face.", "The surface stress is rough: in our test on one face of a metal, it went from 0.8 to 1.9 N/m with the mesh and the thickness.", "The moments are sizes, for each element's outermost atoms, however deep those lie. Each is within a sphere whose radius is about 0.4 of its atom's shortest bond, so a change in that bond at the face changes the value by that alone.", "The cut leaves half of one plane on each side, and a face that ends in a whole plane can have very different values.", "The cut breaks 27.1 Rh–Rh (2.73 to 3.05 Å), 23.2 Gd–Rh (3.13 Å), 23.2 Rh–B (2.19 Å) and 3.9 Gd–Gd (3.05 Å) bonds per nm², for the two new faces together.", "The slab's two sides end in the same planes, but their atoms may lie differently, so its energy and stress are their means, and any pair of numbers has one for each.", "The slab is bare and stoichiometric. A learned potential (PET-OMat, with Tb for Gd) chose its cut and starting positions, from which r²SCAN relaxed it, with its middle held. A reconstruction may have been missed, and no other thickness was tried.", "The remaining notes are on the crystal's structure and ground state.", "r²SCAN can choose the wrong magnetic order in a metal."], "structure": {"cell": {"a": 5.461, "c": 3.055}, "sites": [["Gd", "1a", 0, 0, 0], ["Rh", "3g", 0.5, 0, 0.5], ["B", "2c", "1/3", "2/3", 0]], "relaxed_in": "r²SCAN", "starting_structure": "a measured one from the Crystallography Open Database", "slab": {"atoms": 48, "thickness_A": 12.2, "surface_cell": {"a": 5.46, "b": 9.46, "gamma": 90.0}}}, "values": {"mean_surface_energy_J_per_m2": 2.09, "work_function_eV": [4.07, 4.07], "mean_tensile_surface_stress_averaged_over_directions_N_per_m": 1.4, "outer_atoms_move_out_from_slab_middle_A": [{"Rh": -0.33}, {"Rh": -0.32}], "moment_within_spheres_of_topmost_atoms_μB": [{"Gd": 7.02}, {"Gd": 7.03}], "their_moment_within_spheres_in_the_crystal_μB": [{"Gd": 7.18}, {"Gd": 7.18}]}, "ground_state": {"method": "r²SCAN", "program": "dft", "energy_above_hull_meV_per_atom": 2, "magnetic_order": "ferromagnetic"}, "notes_on_the_results": {"notes": ["Another cut of this face gives 2.42 J/m², as the mean of its two sides.", "Another cut of this face gives 2.1 J/m²."]}, "run_times": {"this_property": ["The learned potential PET-OMat, first guess at the structure, which DFT may not use (6 atoms): 11 s on 4 vCPUs (AMD EPYC).", "The learned potential PET-OMat, screening and relaxations of candidate slabs, 3 runs (at most 96 atoms): from 28 s (1 face) to 2.9 min (11 faces) on 16 vCPUs, summing to 3.9 min.", "r²SCAN relaxation in a fixed cell, 6 runs (spin-polarised, cell with vacuum): from 25 s (24 atoms, 49 k-points, 6 steps) to 8.9 min (72 atoms, 20 k-points, 8 steps) on 16 vCPUs, summing to 24 min.", "r²SCAN single point, 8 runs (spin-polarised): from 50 s (24 atoms, 100 k-points, cell with vacuum) to 6.7 min (48 atoms, 60 k-points, cell with vacuum) on 16 vCPUs, summing to 24 min.", "r²SCAN single point, 3 runs (6 atoms, spin-polarised): from 37 s (2,200 k-points) to 2.1 min (2,592 k-points) on 4 vCPUs (Intel Xeon), summing to 4.5 min.", "Together these used 14 vCPU-hours.", "These runs were for 6 cuts of its faces together."]}}